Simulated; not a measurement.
{"formula": "TlPCl3", "space_group": "P-1", "property": "band gap", "method": {"name": "HSE06, without phonons or spin–orbit coupling, but for the values that name the coupling", "program": "dft", "known_error": "In our tests on 150 semiconductors to which it gave 1 to 4 eV, HSE06 missed the measured gap by 0.3 eV on average, and was up to about 1 eV too narrow in ionic ones."}, "notes": ["The change that spin–orbit coupling makes to the gap is from HSE06 made self-consistent with it.", "In our tests on five halides of Tl or Pb, HSE06's gap with the coupling was 0.4 to 1.0 eV narrower than the measured one.", "Coordinates of k are in the reciprocal axes of the conventional cell."], "values": {"band_gap_eV": 2.04, "gap_type": "indirect, but nearly direct", "valence_top_at": "zone-boundary point k = (0.5, 0.5, 0.5)", "conduction_bottom_at": "zone-boundary point k = (0.5, 0, 0)", "least_direct_gap_eV": 2.07, "least_direct_gap_at": "zone-boundary point k = (0.5, 0.5, 0)", "band_gap_with_spin_orbit_eV": 2.04, "least_direct_gap_with_spin_orbit_eV": 2.07}, "structure": {"cell": {"a": 5.09, "b": 5.594, "c": 11.1, "alpha": 85.04, "beta": 87.77, "gamma": 89.38}, "sites": [["Tl", "2i", 0.2401, 0.2315, 0.1246], ["P", "2i", 0.276, 0.5191, 0.4984], ["Cl", "2i", 0.2479, 0.7463, 0.0169], ["Cl", "2i", 0.258, 0.7979, 0.6087], ["Cl", "2i", 0.2793, 0.6941, 0.3277]], "relaxed_in": "r²SCAN+rVV10", "starting_structure": "a calculated one from the Alexandria database"}, "ground_state": {"method": "r²SCAN+rVV10", "program": "dft", "energy_above_hull_meV_per_atom": 83, "band_gap_eV": 1.46, "band_gap_with_spin_orbit_eV": 1.46, "magnetic_order": "none"}, "run_times": {"this_property": ["HSE06 single point with band energies (10 atoms, 60 k-points, bands at 5 k-points): 37 s on 32 vCPUs (Intel Xeon).", "HSE06 single point with band energies (10 atoms, 12 k-points, bands at 2 k-points): 11 s on 16 vCPUs (Intel Xeon).", "HSE06+SOC single point with band energies (10 atoms, 12 k-points, bands at 2 k-points): 80 s on 16 vCPUs (Intel Xeon).", "Together these used 44 vCPU-minutes."]}}